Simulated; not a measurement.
{"formula": "W7Mo", "space_group": "Im-3m", "property": "barrier to an atom's migration", "of": {"atom": "W", "mechanism": "vacancy", "path": "the easiest"}, "method": {"name": "r²SCAN in a supercell, on paths from nudged elastic bands in the learned potential PET-MAD", "program": "The DFT code, with UPET 0.3.1 and ASE 3.30 for the paths"}, "notes": ["The barrier is the least energy, above the lowest form of one isolated vacancy, at which the hops that were found join into an endless path. The energy to make the vacancy, its binding to other defects, and zero-point motion are left out.", "The supercell has 64 atoms and repeats every 11.0 Å, with the crystal's lattice held. The vacancy is neutral, since the crystal is a metal.", "The potential's own values and the size corrections come from structures that the learned potential PET-MAD relaxed and DFT didn't. The potential was trained on r²SCAN.", "Each energy has its own size correction, for the strain between the defect and its periodic copies, which the potential finds in a cell of 256 atoms.", "An element's sites are numbered in the order in which the structure lists them.", "Fixed settings of the search for hops, unless a run says otherwise: BFGS relaxes the defect's forms to 0.015 eV/Å or for 150 steps, whichever comes first. A band starts with 5 to 9 images between its ends, and has springs of 1 eV/Å² and the improved tangent. FIRE moves it to 0.3 eV/Å or for 25 steps, and then, with its top image climbing and looser limits for the others, to 0.04 eV/Å or for 80 steps. A band that passes a resting place is split there. A top image that hasn't settled is then moved on its own, by BFGS. A hop is given up if its ends relax to other places, if over 0.12 eV/Å is left on its top image, or if an atom jumps over 2.2 Å between images. In a larger cell BFGS relaxes each form and saddle to 0.01 eV/Å or for 110 steps, with a saddle kept from moving along its band. Any band still running 120 minutes into the search is stopped, and so is any relaxation at 180 minutes.", "Fixed settings of DFT's correction of a hop: it takes up to 10 quasi-Newton steps, which start from the potential's force constants and move no atom over 0.2 Å. They end once the next is predicted to change the energy by under 0.02 eV, or 0.06 after the last that is allowed, and that change is added. A saddle whose first forces reach 0.15 eV/Å (rms) is also tested by a step off it, if any step is left.", "The values leave out spin–orbit coupling."], "caution": "Some of these results are doubtful; see the notes after them.", "structure": {"cell": {"a": 6.336}, "sites": [["W", "6b", 0, 0.5, 0.5], ["W", "8c", 0.25, 0.25, 0.25], ["Mo", "2a", 0, 0, 0]], "relaxed_in": "r²SCAN", "starting_structure": "an ordered model of a disordered alloy, made by putting other elements into a structure from the Materials Project or the Crystallography Open Database and relaxing it with the learned potential PET-OMat"}, "values": {"barrier_eV": 2.07, "path_crosses_the_crystal": "in all three directions", "hops_calculated_in_DFT": [{"between": "W2 and W1", "length_Å": 2.74, "direction": "along ⟨111⟩", "saddle_above_the_lowest_form_eV": 2.07}], "neighbours_of_the_moving_atom": {"at_the_limiting_saddle": "1 Mo at 2.66 Å and 5 W at 2.67 to 2.71 Å", "nearest_other_atom_there": "W at 3.27 Å", "nearest_Mo_there_had_they_not_moved": "2.59 Å", "nearest_Mo_when_it_is_on_its_lattice_site": "2 at 3.17 Å"}, "size_correction_in_the_barrier_eV": 0.03, "by_the_learned_potential_alone": {"barrier_eV": 1.69, "energies_along_the_limiting_hop_without_size_correction_eV": [0.0, 0.7, 1.53, 1.65, 1.59, 0.85, 0.15], "limiting_hop_bows_by_Å": 0.0}}, "ground_state": {"method": "r²SCAN", "program": "dft", "energy_above_hull_meV_per_atom": 8, "magnetic_order": "none"}, "notes_on_the_results": {"notes": ["As the potential relaxes it, without DFT, the vacancy is lowest at W2. It is 0.16 eV higher at W1.", "For the vacancy, DFT's energy is that of a structure which the potential relaxed and DFT didn't, since DFT's forces on it were already small. Only hops between W's own sites were tried, though in an alloy a path through another element's may be lower.", "On the potential's vacancy and saddle, r²SCAN found forces of 0.13 eV/Å (rms). Relaxing the saddle in r²SCAN moved atoms by up to 0.16 Å. That took 4 steps for the saddle.", "In the supercell the potential has 1.65 eV for the saddle that limits its own easiest path, and on the same structures, with no atom moved, a second potential, PET-OMat, has 1.77 eV.", "The search follows a limited number of forms and hops, and can miss a lower path. Of 3 candidate hops, 1 was followed to a saddle.", "The remaining notes are on the crystal's structure and ground state.", "The crystal lies 8 meV per atom above another structure of this formula, one from Alexandria in space group R-3m."]}, "run_times": {"this_property": ["The learned potential PET-MAD, relaxations and nudged elastic bands for a vacancy's hops (63 atoms, at least 1 path, minima and saddles relaxed again with 255 atoms): 43 s on 16 vCPUs (Intel Xeon).", "The learned potential PET-MAD, finite-difference Hessian to precondition DFT's steps, 2 runs (63 atoms): 43 to 55 s each on 4 vCPUs (Intel Xeon).", "r²SCAN single point, 6 runs (63 atoms, 4×4×4 k-mesh): 51 s to 3.8 min each on 16 vCPUs (AMD EPYC), summing to 15 min.", "Together these used 4.4 vCPU-hours."]}}